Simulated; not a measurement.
{"material": "Immm Ti₃B₄(001) on Fm-3m NiSi₂(110)", "family": "joints between two conductors", "design": {"substrate": "NiSi2", "film": "Ti3B4", "fit": 1}, "method": "One abrupt interface between two stoichiometric slabs in vacuum, at 0 K, with the film strained to the substrate. Indices are on the axes of each space group's standard setting. Each crystal was relaxed beforehand in r²SCAN+rVV10 in VASP. The learned potential PET-MAD ranked its faces and endings, and with D3 chose the arrangement, and but for magnetic metals and some other magnets set the film's thinning and inner displacements and each slab's far face, which DFT holds as they are. r²SCAN+rVV10 in our DFT code (PAW, 480 eV, dipole correction) relaxed up to 6 Å on each side of the interface, and the same atoms of each slab alone, for up to three pairs of endings. The values are those of the pair with the highest work of separation less the cost of its two cuts, which is the potential's less what the bare slabs gain in DFT.", "check_against_measurements": {"summary": "The works were compared with published values for 30 pairs. The 6 pairs of solid elements, whose values rest on estimated surface energies, were 0.27 J/m² off (root mean square), but the 24 of a metal on a carbide, nitride or boride, mostly measured as liquid drops and then raised by 28% (the median by which the solid metals' calculated surface energies exceed their liquids' measured surface tensions), were 1.3 J/m² too high on average, and their differences hardly beat predicting none (1.15 against 1.26 J/m²). The work functions of 41 faces, nearly all of elements, were 0.31 eV off, and 0.11 eV too low on average. Works between other compounds, and the distance, are unchecked. About a fifth of the library was added after this comparison: most of its magnets, ordered alloys and semimetals, every crystal of over 24 atoms, and those with Pr, Nd or a noble gas.", "properties": {"work of separation": {"bar": "missed, with an error in a change of 1.18 J/m², against a bar of 0.45 and 1.44 for predicting no change", "least_change_taken_as_resolved": "1.45 J/m²"}, "contact potential": {"bar": "missed, with an error in a change of 0.41 eV, against a bar of 0.30 and 0.82 for predicting no change", "least_change_taken_as_resolved": "0.45 eV"}}}, "warnings": ["Nothing tests how far the two crystals would react in time, or whether this interface could be grown. Other faces, endings or oxygen contents can give very different values."], "caution": "Some of these results are doubtful; see the notes after them.", "substrate": {"formula": "NiSi2", "space_group": "Fm-3m", "lattice_lengths_A": [5.375, 5.375, 5.375], "face": "(110)", "cells_in_the_ending": 1, "outer_planes_before_relaxing": "NiSi₂, NiSi₂ at 1.9 Å", "on_the_relaxed_bare_face": "each element's outermost atom lies at a depth of 0.0 Å for Si and 0.1 Å for Ni", "bare_work_function_eV": 4.72}, "film": {"formula": "Ti3B4", "space_group": "Immm", "lattice_lengths_A": [3.033, 3.254, 13.715], "face": "(001)", "cells_in_the_ending": 1, "outer_planes_before_relaxing": "Ti, B at 0.7 Å, B at 1.7 Å, Ti at 2.5 Å", "on_the_relaxed_bare_face": "each element's outermost atom lies at a depth of 0.0 Å for Ti and 0.7 Å for B", "note": "The lattice lengths are the unstrained crystal's, and the bare levels the strained film's.", "bare_work_function_eV": 3.69}, "fit": "6 cells of Ti₃B₄(001) on 3 of NiSi₂(110), with [010] along [1-1-2], in 61.3 Å² and 147 atoms; the film is strained by +2.3% and +1.1% in the plane and −0.4% along its normal", "values": {"work_of_separation_J_per_m2": 3.19, "shortest_distance_across_A": 2.08, "contact_potential_eV": -1.03}, "standard_errors": {}, "definitions": {"work_of_separation_J_per_m2": "The energy to part the interface into two relaxed slabs, with the film still strained.", "shortest_distance_across_A": "The shortest distance between an atom of the substrate and one of the film.", "contact_potential_eV": "The film's work function less the substrate's, on the bare faces that join."}, "search": ["the learned potential PET-MAD, with D3's dispersion, relaxed 32 placings, and has a work of separation of 3.75 J/m² for this one", "NiSi₂ ends, before relaxing and in one cell of its face, in NiSi₂, NiSi₂ at 1.9 Å", "Ti₃B₄ ends, before relaxing and in one cell of its face, in Ti, B at 0.7 Å, B at 1.7 Å, Ti at 2.5 Å"], "other_endings": [], "bonding": "shortest distance across 2.08 Å (B–Si, the film's atom first); contacts within 1.17 times their covalent radii and 0.7 Å of both atoms' shortest: B–Si 3.3 per nm² at 2.08–2.25 Å, Ti–Si 29.4 per nm² at 2.45–3.15 Å, Ti–Ni 13.1 per nm² at 2.56–3.10 Å", "structure": {"cell_A": [[3.8, 5.375, 0.0], [-7.601, 5.375, 0.0], [0.0, 0.0, 38.4]], "symbols": "Ni Si Si Ni Si Si Ni Si Si Ni Si Si Ni Si Si Ni Si Si Ni Si Si Ni Si Si Ni Si Si Ni Si Si Ni Si Si Ni Si Si Ni Si Si Ni Si Si Ni Si Si Ni Si Si Ni Si Si Ni Si Si Ni Si Si Ni Si Si Ni Si Si Ti B B Ti B B Ti Ti B B Ti B B Ti Ti B B Ti B B Ti Ti B B Ti B B Ti Ti B B Ti B B Ti Ti B B Ti B B Ti Ti B B Ti B B Ti Ti B B Ti B B Ti Ti B B Ti B B Ti Ti B B Ti B B Ti Ti B B Ti B B Ti Ti B B Ti B B Ti", "substrate_atoms": 63, "positions_from_the_learned_potential_A": [[-3.8, 5.38, 6.72], [-1.9, 6.8, 6.61], [-1.9, 9.33, 6.61], [-1.9, 8.06, 8.66], [-3.8, 9.4, 8.5], [-3.8, 6.73, 8.51], [-3.8, 5.38, 10.45], [-1.9, 6.7, 10.46], [-5.7, 4.05, 10.46], [-1.9, 8.06, 12.33], [-3.8, 9.41, 12.33], [-3.8, 6.72, 12.33], [-3.78, 5.38, 14.22], [-1.9, 6.73, 14.23], [-5.69, 4.06, 14.22], [-1.89, 8.14, 16.05], [-3.78, 9.44, 16.17], [-3.87, 6.66, 16.21], [-3.67, 5.3, 18.22], [-1.94, 6.62, 17.67], [-1.66, 8.91, 18.46], [-7.6, 5.38, 6.72], [-5.7, 6.8, 6.61], [1.9, 3.95, 6.61], [1.9, 2.69, 8.66], [0.0, 4.03, 8.5], [0.0, 1.35, 8.51], [-0.0, 0.0, 10.45], [-5.7, 6.7, 10.46], [1.9, 4.05, 10.46], [1.9, 2.69, 12.33], [0.0, 4.03, 12.33], [0.0, 1.34, 12.33], [3.78, 5.37, 14.22], [-5.73, 6.69, 14.24], [1.91, 4.02, 14.23], [-5.73, 7.99, 16.06], [-0.01, 3.96, 16.01], [-0.05, 1.27, 16.34], [-3.69, 10.55, 18.22], [-6.16, 7.36, 18.58], [1.93, 4.18, 17.71], [0.0, 5.38, 6.72], [-1.9, 1.43, 6.61], [-1.9, 3.95, 6.61], [-1.9, 2.69, 8.66], [-3.8, 4.03, 8.5], [0.0, 6.73, 8.51], [-0.0, 5.38, 10.45], [1.9, 6.7, 10.46], [-1.9, 4.05, 10.46], [-1.9, 2.69, 12.33], [-3.8, 4.03, 12.33], [0.0, 6.72, 12.33], [0.0, 5.38, 14.17], [-1.88, 1.34, 14.25], [-1.91, 4.04, 14.23], [-1.9, 2.7, 16.07], [-3.77, 4.06, 16.24], [0.03, 6.77, 16.03], [-0.06, 5.34, 17.72], [0.98, 6.95, 18.76], [-1.64, 3.81, 18.24], [-1.68, 8.55, 31.79], [-5.8, 5.41, 31.15], [2.44, 3.62, 30.22], [-2.95, 9.44, 29.36], [2.44, 3.62, 28.46], [-3.9, 8.1, 27.55], [3.39, 4.96, 26.84], [-5.8, 5.41, 25.07], [-1.69, 8.54, 24.36], [-2.96, 9.43, 23.44], [-2.64, 7.21, 22.56], [-2.97, 9.43, 21.66], [3.4, 4.97, 20.79], [-3.9, 8.1, 19.93], [-3.58, 5.86, 31.79], [-3.9, 8.1, 31.15], [0.54, 0.94, 30.22], [-4.85, 6.76, 29.36], [0.54, 0.93, 28.46], [-5.8, 5.41, 27.55], [1.49, 2.28, 26.84], [-3.9, 8.1, 25.07], [-3.58, 5.87, 24.36], [-4.84, 6.77, 23.44], [-4.54, 4.52, 22.58], [-4.82, 6.78, 21.67], [1.49, 2.28, 20.81], [-5.76, 5.41, 20.11], [3.38, 4.97, 31.79], [-0.73, 1.83, 31.15], [-0.1, 5.41, 30.22], [2.12, 5.86, 29.36], [-0.1, 5.41, 28.46], [1.17, 4.52, 27.55], [0.85, 6.76, 26.84], [-0.73, 1.83, 25.07], [3.38, 4.96, 24.36], [2.12, 5.85, 23.44], [2.44, 3.62, 22.54], [2.13, 5.85, 21.68], [0.86, 6.77, 20.86], [1.14, 4.52, 20.02], [1.48, 2.28, 31.79], [1.17, 4.52, 31.15], [-2.0, 2.73, 30.22], [0.22, 3.17, 29.36], [-2.0, 2.73, 28.46], [-0.73, 1.83, 27.55], [-1.05, 4.07, 26.84], [1.17, 4.52, 25.07], [1.49, 2.28, 24.36], [0.23, 3.18, 23.45], [0.54, 0.93, 22.56], [0.21, 3.18, 21.68], [-1.07, 4.06, 20.85], [-0.71, 1.83, 20.07], [0.85, 6.76, 31.79], [-3.26, 3.62, 31.15], [-2.63, 7.21, 30.22], [-0.42, 7.65, 29.36], [-2.63, 7.2, 28.46], [-1.36, 6.31, 27.55], [-1.68, 8.55, 26.84], [-3.27, 3.62, 25.07], [0.85, 6.75, 24.36], [-0.43, 7.65, 23.46], [-0.1, 5.41, 22.55], [-0.44, 7.65, 21.7], [-1.7, 8.54, 20.82], [-1.35, 6.3, 20.02], [-1.05, 4.07, 31.79], [-1.36, 6.31, 31.15], [-4.53, 4.52, 30.22], [-2.32, 4.97, 29.36], [-4.53, 4.52, 28.46], [-3.26, 3.62, 27.55], [-3.58, 5.86, 26.84], [-1.37, 6.31, 25.07], [-1.05, 4.07, 24.36], [-2.31, 4.98, 23.45], [-2.0, 2.73, 22.58], [-2.31, 4.97, 21.69], [-3.57, 5.86, 20.81], [-3.32, 3.63, 20.14]], "relaxed_positions_A": [[-3.8, 5.38, 6.72], [-1.9, 6.8, 6.61], [-1.9, 9.33, 6.61], [-1.9, 8.06, 8.66], [-3.8, 9.4, 8.5], [-3.8, 6.73, 8.51], [-3.8, 5.38, 10.45], [-1.9, 6.7, 10.46], [-5.7, 4.05, 10.46], [-1.9, 8.06, 12.33], [-3.8, 9.41, 12.33], [-3.8, 6.72, 12.33], [-3.77, 5.38, 14.22], [-1.89, 6.74, 14.24], [-5.67, 4.06, 14.23], [-1.88, 8.14, 16.06], [-3.77, 9.43, 16.19], [-3.85, 6.65, 16.23], [-3.62, 5.27, 18.22], [-1.93, 6.65, 17.71], [-1.69, 8.95, 18.45], [-7.6, 5.38, 6.72], [-5.7, 6.8, 6.61], [1.9, 3.95, 6.61], [1.9, 2.69, 8.66], [0.0, 4.03, 8.5], [0.0, 1.35, 8.51], [-0.0, 0.0, 10.45], [-5.7, 6.7, 10.46], [1.9, 4.05, 10.46], [1.9, 2.69, 12.33], [0.0, 4.03, 12.33], [0.0, 1.34, 12.33], [3.78, 5.36, 14.22], [-5.73, 6.7, 14.26], [1.91, 4.0, 14.25], [-5.71, 7.99, 16.1], [0.0, 3.98, 16.04], [-0.03, 1.26, 16.36], [-3.64, 10.52, 18.22], [-6.18, 7.37, 18.64], [1.96, 4.16, 17.77], [0.0, 5.38, 6.72], [-1.9, 1.43, 6.61], [-1.9, 3.95, 6.61], [-1.9, 2.69, 8.66], [-3.8, 4.03, 8.5], [0.0, 6.73, 8.51], [-0.0, 5.38, 10.45], [1.9, 6.7, 10.46], [-1.9, 4.05, 10.46], [-1.9, 2.69, 12.33], [-3.8, 4.03, 12.33], [0.0, 6.72, 12.33], [0.02, 5.38, 14.16], [-1.87, 1.36, 14.27], [-1.89, 4.02, 14.26], [-1.88, 2.71, 16.12], [-3.75, 4.07, 16.26], [0.04, 6.76, 16.04], [-0.04, 5.37, 17.76], [0.96, 6.96, 18.84], [-1.56, 3.82, 18.4], [-1.71, 8.56, 31.86], [-5.82, 5.43, 31.22], [2.41, 3.64, 30.29], [-2.97, 9.46, 29.42], [2.41, 3.64, 28.53], [-3.92, 8.12, 27.62], [3.36, 4.98, 26.91], [-5.82, 5.43, 25.14], [-1.71, 8.56, 24.42], [-2.98, 9.45, 23.5], [-2.66, 7.21, 22.61], [-2.99, 9.44, 21.73], [3.38, 4.98, 20.84], [-3.93, 8.11, 20.0], [-3.61, 5.88, 31.86], [-3.92, 8.12, 31.22], [0.51, 0.95, 30.29], [-4.87, 6.77, 29.42], [0.51, 0.95, 28.53], [-5.82, 5.43, 27.62], [1.46, 2.29, 26.91], [-3.92, 8.11, 25.14], [-3.6, 5.88, 24.42], [-4.87, 6.78, 23.5], [-4.56, 4.54, 22.63], [-4.85, 6.79, 21.74], [1.47, 2.29, 20.86], [-5.78, 5.43, 20.16], [3.36, 4.98, 31.86], [-0.76, 1.85, 31.22], [-0.12, 5.43, 30.29], [2.09, 5.88, 29.42], [-0.12, 5.43, 28.53], [1.14, 4.53, 27.62], [0.83, 6.77, 26.91], [-0.76, 1.84, 25.14], [3.36, 4.97, 24.42], [2.09, 5.86, 23.5], [2.41, 3.63, 22.59], [2.11, 5.87, 21.74], [0.83, 6.78, 20.91], [1.11, 4.54, 20.06], [1.46, 2.29, 31.86], [1.14, 4.53, 31.22], [-2.02, 2.74, 30.29], [0.19, 3.19, 29.42], [-2.02, 2.74, 28.53], [-0.76, 1.84, 27.62], [-1.07, 4.08, 26.91], [1.14, 4.53, 25.14], [1.46, 2.3, 24.42], [0.19, 3.19, 23.5], [0.52, 0.95, 22.61], [0.18, 3.18, 21.73], [-1.1, 4.06, 20.86], [-0.73, 1.83, 20.12], [0.83, 6.77, 31.86], [-3.29, 3.64, 31.22], [-2.66, 7.22, 30.29], [-0.44, 7.67, 29.42], [-2.66, 7.22, 28.53], [-1.39, 6.32, 27.62], [-1.71, 8.56, 26.91], [-3.29, 3.63, 25.14], [0.83, 6.77, 24.42], [-0.45, 7.66, 23.52], [-0.13, 5.42, 22.6], [-0.46, 7.66, 21.77], [-1.72, 8.56, 20.9], [-1.37, 6.32, 20.07], [-1.07, 4.08, 31.86], [-1.39, 6.32, 31.22], [-4.56, 4.53, 30.29], [-2.34, 4.98, 29.42], [-4.56, 4.53, 28.53], [-3.29, 3.64, 27.62], [-3.61, 5.87, 26.91], [-1.39, 6.32, 25.14], [-1.07, 4.09, 24.42], [-2.34, 4.98, 23.51], [-2.02, 2.74, 22.62], [-2.34, 4.98, 21.74], [-3.6, 5.88, 20.87], [-3.37, 3.65, 20.18]], "largest_force_eV_per_A": 0.074}, "notes_on_the_results": {"warnings": ["The joined cell has rearranged, moving an atom of Si in NiSi₂ by 1.3 Å, and another search could end elsewhere.", "The crystals have begun to react or mix, and the values include that. These atoms have lost at least half of their shortest bonds to their own crystal, and are bonded to the other: 1 Si of NiSi₂ (from Ni to B)."]}, "run_times": ["structure search with the learned potential PET-MAD and D3 (147 atoms): 329 s on 16 vCPUs (AMD EPYC).", "r²SCAN+rVV10 relaxation of a slab in our DFT code, 3 runs (63 to 147 atoms): 109 to 308 s each on 16 vCPUs (AMD EPYC, Intel Xeon).", "r²SCAN+rVV10 single point of a slab in our DFT code, 3 runs (63 to 147 atoms): 77 to 299 s each on 16 vCPUs (AMD EPYC)."]}